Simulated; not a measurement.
{"formula": "Nb6MnRu", "space_group": "I4/mmm", "property": "plasma frequency and Fermi velocity", "method": {"name": "r²SCAN", "program": "The DFT code and BoltzTraP2 26.3.1", "known_error": "In our tests on 28 metals, its plasma frequencies missed the measured ones by 13% in the median and were mostly too high, most of all in the magnets Fe and FeSn, at 1.7 and 2.6 times the measured."}, "notes": ["BoltzTraP2 interpolated the bands from 192 irreducible k-points. The sums over the Fermi surface are at 300 K, without spin–orbit coupling. The plasma frequency is Drude's, unscreened. All electrons are taken to have one mean free path λ, which isn't calculated. Correlations that make electrons heavier are left out.", "These are the figures of the magnetic order that is given, and can change much with that order.", "The remaining notes are on the crystal's structure and ground state.", "r²SCAN can give a metal moments that are too large, or that the real one lacks, and can choose the wrong order."], "structure": {"cell": {"a": 4.571, "c": 12.876}, "sites": [["Nb", "4e", 0, 0, 0.2468], ["Nb", "8g", 0, 0.5, 0.1219], ["Mn", "2a", 0, 0, 0], ["Ru", "2b", 0, 0, 0.5]], "relaxed_in": "r²SCAN", "starting_structure": "a calculated one from the Alexandria database"}, "values": {"plasma_frequency_eV": 4.18, "rms_fermi_velocity_1e5_m_per_s": 4.25, "resistivity_times_mean_free_path_1e-16_ohm_m2": 13.2, "lowest_plasma_frequency_eV": 2.89, "highest_plasma_frequency_eV": 4.69, "resistivity_times_mean_free_path_along_best_axis_1e-16_ohm_m2": 10.7, "resistivity_times_mean_free_path_along_worst_axis_1e-16_ohm_m2": 24.6}, "ground_state": {"method": "r²SCAN", "program": "dft", "energy_above_hull_meV_per_atom": 55, "magnetic_order": "antiferromagnetic"}, "notes_on_the_results": {"notes": ["The plasma frequency is 4.69 eV in the ab plane and 2.89 along c, with a root mean square of 4.18. On their own k-mesh, these sums have 0.62 states per eV and atom at the Fermi level.", "The resistivity times λ is 10.7 × 10⁻¹⁶ Ω m² in the ab plane and 24.6 along c, with a harmonic mean of 13.2."]}, "run_times": {"this_property": ["r²SCAN single point with band energies, 5 runs (16 atoms, 324 k-points, spin-polarised): from 25 s (bands at 40 k-points) to 88 s (bands at 320 k-points) on 16 vCPUs (AMD EPYC), summing to 4.3 min.", "BoltzTraP2, band interpolation and Boltzmann transport, 3 runs (16 atoms, 28 bands): from 8 s (40 irreducible k-points) to 9 s (192 irreducible k-points) on 4 vCPUs (AMD EPYC), summing to 25 s.", "Together these used 71 vCPU-minutes."]}}